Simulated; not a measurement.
{"material": "amorphous W₅₀Zr₅₀", "nominal_atomic_percent": {"W": 50.0, "Zr": 50.0}, "how_its_cells_were_made": "The learned potential PET-MAD-S 1.6 cooled 6 melts of about 100 atoms (starting temperature 2400 to 2700 K) at 19 to 22 K/ps, with its pressure corrected to DFT's, to 45% of their starting temperature, and then to 300 K in a few ps. VASP, in r²SCAN at one k-point, without spin, then relaxed each glass's atoms and volume at 0 K. So fast a quench leaves more disorder than a real glass has, and the composition may really crystallise or unmix.", "cell": "Number 6 of 6. One cell's values scatter about the glass's.", "atoms_in_the_cell": {"W": 50, "Zr": 50}, "structure": {"method": "A learned potential's quench, relaxed in r²SCAN by VASP.", "cubic_cell_side_angstrom": 12.519, "positions_angstrom": {"W": [[2.19, 10.48, 6.74], [9.91, 10.03, 7.55], [7.09, 11.29, 0.07], [9.02, 3.2, 4.74], [11.7, 7.71, 8.21], [5.99, 1.39, 7.69], [0.16, 10.11, 8.42], [2.27, 5.77, 6.16], [10.67, 3.57, 6.57], [9.69, 1.81, 10.65], [3.47, 3.43, 5.98], [4.17, 0.01, 1.72], [11.41, 12.0, 3.33], [3.91, 3.25, 11.54], [2.42, 1.95, 4.11], [4.8, 11.29, 11.47], [9.39, 3.96, 12.17], [12.09, 5.65, 5.96], [4.09, 8.75, 6.63], [4.54, 1.19, 9.89], [2.09, 10.69, 0.14], [0.22, 7.29, 3.88], [5.64, 1.28, 12.52], [9.71, 11.85, 11.63], [3.14, 4.88, 1.05], [9.2, 1.03, 3.29], [8.44, 7.84, 4.13], [0.85, 0.06, 5.01], [11.93, 10.76, 0.69], [7.49, 0.95, 5.36], [4.87, 1.34, 4.69], [8.17, 1.43, 0.47], [1.02, 8.02, 6.3], [7.94, 11.9, 7.5], [7.3, 0.37, 10.16], [3.63, 2.51, 1.76], [10.86, 9.79, 10.19], [10.29, 7.94, 5.94], [6.46, 8.8, 11.94], [8.62, 2.12, 7.94], [10.46, 5.66, 3.91], [11.91, 3.45, 11.08], [7.48, 8.96, 1.95], [10.11, 12.25, 8.97], [3.8, 8.84, 11.45], [11.48, 2.12, 8.69], [0.42, 0.05, 7.85], [2.83, 0.79, 12.04], [1.25, 2.81, 0.33], [9.24, 3.6, 2.17]], "Zr": [[1.46, 4.68, 3.55], [9.04, 6.41, 1.41], [6.89, 3.06, 10.49], [7.63, 6.23, 11.3], [11.09, 6.46, 11.07], [11.93, 10.21, 5.57], [3.36, 11.44, 4.27], [10.65, 8.95, 2.95], [6.36, 4.17, 0.79], [3.03, 7.66, 4.15], [7.31, 8.79, 6.92], [6.52, 11.85, 2.96], [8.79, 5.71, 6.42], [2.48, 11.35, 9.74], [0.44, 5.0, 8.53], [0.83, 8.82, 10.97], [8.79, 10.7, 4.82], [4.44, 4.64, 3.7], [11.78, 2.56, 3.75], [11.0, 1.51, 0.89], [5.68, 11.26, 5.9], [11.85, 4.74, 1.27], [12.45, 0.11, 10.99], [5.76, 8.67, 4.22], [7.92, 10.2, 9.82], [1.57, 5.39, 11.27], [0.82, 2.71, 6.52], [5.54, 6.92, 1.55], [4.58, 6.0, 11.24], [9.24, 11.34, 1.76], [5.18, 11.07, 8.61], [3.9, 4.1, 8.62], [6.82, 5.27, 8.64], [4.49, 9.75, 1.61], [10.56, 0.64, 6.06], [9.02, 7.57, 9.08], [9.73, 4.47, 9.31], [7.3, 5.44, 3.71], [1.12, 9.95, 2.98], [1.2, 0.39, 1.9], [5.57, 8.04, 9.25], [2.58, 7.73, 8.68], [6.61, 2.38, 2.9], [5.15, 6.29, 6.44], [12.08, 7.78, 1.02], [1.74, 2.2, 9.7], [9.4, 8.99, 12.32], [3.23, 0.71, 7.1], [6.37, 3.57, 6.0], [2.38, 7.52, 1.09]]}}, "density": {"method": "The volume that VASP's r²SCAN gave after the learned potential's quench.", "known_error": "Against 31 measured amorphous metals it was 3% high on average, and its root-mean-square error in a change was 9%.", "g_per_cm3": 11.6}, "resistivity": {"method": "Calculated by the Kubo–Greenwood formula, in r²SCAN without spin, by our plane-wave PAW DFT code, at 500 eV on a shifted 3×3×3 mesh. The formula's delta function is broadened to a half-width of 0.1 eV at 1/e of its height. The conductivity is averaged over the axes. The structure is VASP's relaxed one, with no thermal motion, so the temperature enters only by the Fermi function. Spin–orbit coupling, localisation beyond the cell, and a real sample's impurities, voids and surfaces are left out.", "known_error": "It narrowly missed our bar on 93 measured amorphous metals with under 40% of Mn, Fe and Co. It was about 10% low on average, and the root-mean-square error of the logarithm was 26% (32% among films), against 53% for one constant. By a split made afterwards, the 71 that are based on transition metals give 21% against 28%, with 83% of clearly different pairs in the right order, where our bar is 85%. All ten that measure over 300 µΩ cm came out at 0.4 to 0.7 of that. Only one of the 93 held nitrogen, and none was a boride or phosphide of an early transition metal.", "cautions": ["Some of these results are doubtful; see the notes after them."], "at_300_k_microohm_cm": 151.0, "at_other_broadenings_microohm_cm": {"0.05 eV": 157.0, "0.2 eV": 143.0, "0.4 eV": 136.0}, "notes_on_the_results": {"cautions": ["In this cell, the program found no broadening at which the conductivity is level at 300 K.", "Among the checked alloys that were calculated at 100 to 200 µΩ cm, one constant did as well as this method (22%), so a small difference from another such alloy may not be real."]}}, "density_of_states": {"method": "Our sums over the same levels, in r²SCAN without spin, by our plane-wave PAW DFT code, each broadened by exp(−x²/s²) with s = 0.15 eV, and counting both spins.", "known_error": "It wasn't checked against measurements. A measured Sommerfeld coefficient is larger than the bare one, by the electrons' coupling to vibrations and spins.", "at_the_fermi_level_per_ev_and_atom": 0.88}, "run_times": ["r²SCAN ground state and Kubo–Greenwood sums in our DFT code (100 atoms): 330 s on 16 vCPUs (AMD EPYC)."]}